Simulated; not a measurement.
{"material": "amorphous As₄₀Ge₁₈Se₄₂", "nominal_atomic_percent": {"As": 40.0, "Ge": 18.0, "Se": 42.0}, "how_its_cells_were_made": "A learned potential (a NEP) cooled 6 melts of about 100 atoms (starting temperature 1200 K) at 0.7 K/ps, under 0.3 GPa, and another, PET-MAD, annealed them. VASP, in r²SCAN+rVV10 without spin, then relaxed each glass's atoms and volume at 0 K. The melts were cooled under a load, which was chosen to bring six trial glasses near their measured densities. So fast a quench leaves more disorder than a real glass has, and the composition may really crystallise or unmix.", "cells": 6, "density": {"method": "The volume that VASP's r²SCAN+rVV10 gave after the learned potential's quench.", "known_error": "It was about 4% under the measured density in 32 chalcogenide glasses and films.", "g_per_cm3": 4.49}, "thermal_conductivity": {"method": "Calculated by the harmonic theory of Allen and Feldman, in r²SCAN+rVV10 without spin, by our plane-wave PAW DFT code. That relaxed each cell's atoms again at its volume, to 0.003 eV/Å, and found its force constants by perturbation theory, at 300 eV and Γ. They were interpolated to 4×4×4 wavevectors, with the long-ranged forces of the Born charges. Those forces are left out in cells 1 and 3, and the levels there are smeared by 0.05 eV. A mode's diffusivity sums its couplings to the others by the heat flux, and we gave that sum's delta function a Gaussian's standard deviation of 0.43 to 0.44 meV, which is four spacings of the lower half of the modes. The modes have Bose–Einstein statistics, and the structure is frozen at every temperature. Anharmonicity, the long free paths of sound waves, any electrons' heat and a film's interfaces are left out.", "known_error": "It usually reads low, and it failed its check on changes. For about 35 chalcogenide glasses and films at room temperature, it gave a median of about 0.75 of the measured value, and 0.6 to 1.15 for eight in ten. Most bulk selenides read about 0.7, as did Ge₂Sb₂Te₅, the best-measured film, while one laboratory's films and two Te-rich glasses mostly read high. It followed the changes among bulk Ge–Ga–Se glasses, but among like tellurides it did worse than assuming none. Other temperatures are unchecked, and many such glasses soften or crystallise below 600 K.", "numerical_tests": "In tests on about ten chalcogenide cells, another k-point moved the value at 300 K by up to 4%, and the recommended 500 eV by about 1% at most. Leaving out the Born charges' forces lowered it by 2 to 6%. VASP's force constants, with our own sum, gave 7% more in one cell. Twice the atoms moved GeSe₂'s by −1 ± 3%.", "cautions": ["Some of these results are doubtful; see the notes after them."], "at_300_k_w_per_m_k": 0.158, "its_standard_error_over_the_cells": 0.004, "by_cell_at_300_k_w_per_m_k": {"1": 0.174, "2": 0.159, "3": 0.149, "4": 0.15, "5": 0.152, "6": 0.162}, "thermal_diffusivity_at_300_k_mm2_per_s": 0.114, "by_temperature_w_per_m_k": {"100 K": 0.141, "150 K": 0.15, "200 K": 0.154, "250 K": 0.156, "300 K": 0.158, "400 K": 0.159, "500 K": 0.159, "600 K": 0.16}, "notes_on_the_results": {"cautions": ["In cell 5, some interpolated modes away from Γ are imaginary, and are left out.", "Cell 3: Its response to a field was very uneven, or off by over 10% by the program's estimate, so it was run again without the field."]}}, "minimum_thermal_conductivity": {"method": "Cahill and Pohl's formula, for comparison, with the speeds of sound from Voigt's averages of VASP's r²SCAN+rVV10 elastic constants. For those a learned potential proposed how the ions follow a strain.", "known_error": "It reads high. For about 35 chalcogenides, the value at 300 K was a median 1.3 times the measured one, and 1.1 to 2.1 for eight in ten. Such cells' Young's moduli average about 14% under the measured ones, so the speeds are probably a little low.", "longitudinal_and_transverse_speeds_km_per_s": [2.47, 1.35], "at_300_k_w_per_m_k": 0.31, "at_high_temperature_w_per_m_k": 0.31}, "thermodynamics": {"method": "Our harmonic sums over the same r²SCAN+rVV10 modes of our DFT code, at constant volume.", "known_error": "They weren't checked against measurements. They leave out anharmonicity, expansion, the glass transition and the configurational entropy.", "heat_capacity_j_per_g_k": {"100 K": 0.219, "150 K": 0.267, "200 K": 0.29, "250 K": 0.302, "300 K": 0.309, "400 K": 0.317, "500 K": 0.321, "600 K": 0.323}, "vibrational_entropy_at_300_k_j_per_k_and_mole_of_atoms": 39.3, "zero_point_energy_mev_per_atom": 28.2}, "vibrations": {"method": "Our sums over the same harmonic r²SCAN+rVV10 modes and Allen–Feldman diffusivities of our DFT code, with the cells pooled. A participation ratio is 1 where all atoms share a mode's energy equally.", "known_error": "They weren't checked against measurements. In four cells of various glasses, VASP's wavenumbers agreed within about 5 cm⁻¹ (root mean square). So small a cell describes the lowest band poorly, and overstates a localised mode's participation ratio.", "columns": ["per cent of the modes", "their mean diffusivity in mm²/s", "per cent of the conductivity at 300 K", "their mean participation ratio at Γ", "per cent of the infrared intensity at Γ, by the Born charges of cells 2, 4, 5 and 6"], "by_wavenumber_per_cm": {"0 to 20": [1.9, 0.543, 9.4, 0.39, 0.1], "20 to 40": [7.2, 0.325, 21.7, 0.48, 0.8], "40 to 60": [9.6, 0.23, 20.4, 0.45, 1.6], "60 to 80": [9.8, 0.177, 16.0, 0.45, 2.7], "80 to 100": [9.7, 0.135, 12.0, 0.44, 3.9], "100 to 120": [7.9, 0.099, 7.1, 0.42, 4.2], "120 to 140": [6.4, 0.067, 3.9, 0.33, 2.3], "140 to 160": [2.4, 0.024, 0.5, 0.16, 1.1], "160 to 180": [2.6, 0.018, 0.4, 0.1, 5.1], "180 to 200": [4.7, 0.018, 0.7, 0.11, 4.4], "200 to 220": [5.4, 0.02, 0.9, 0.14, 8.2], "220 to 240": [8.8, 0.027, 2.0, 0.18, 18.4], "240 to 260": [10.4, 0.03, 2.6, 0.22, 18.2], "260 to 280": [7.3, 0.027, 1.6, 0.16, 14.6], "280 to 300": [4.3, 0.017, 0.6, 0.09, 8.1], "300 to 320": [1.5, 0.01, 0.1, 0.06, 5.4], "320 to 340": [0.1, 0.001, 0.0, 0.03, 0.3], "360 to 380": [0.1, 0.004, 0.0, 0.02, 0.7]}}, "dielectric_response": {"method": "Perturbation theory in r²SCAN+rVV10 by our DFT code, on one shifted k-point, with the ions' part from the harmonic modes at Γ. One soft mode can dominate that part in a cell, so these are medians over cells 2, 4, 5 and 6.", "known_error": "These weren't checked against measurements, and defect levels in a quenched cell's gap can inflate them. In 99 chalcogenide cells the electronic constant was a median 6% above that of a method in VASP, and the static one 9%. In cells 2, 4, 5 and 6, the program warned that the k-points may be too few for this response.", "electronic_dielectric_constant": 9.12, "static_dielectric_constant": 12.2, "mean_born_charges_e": {"As": 0.44, "Ge": 2.2, "Se": -1.34}}, "run_times": ["r²SCAN+rVV10 relaxation, perturbation theory and Allen–Feldman sums in our DFT code, 2 runs (100 atoms): 758 to 868 s each on 16 vCPUs (AMD EPYC).", "r²SCAN+rVV10 relaxation, perturbation theory with a field and Allen–Feldman sums in our DFT code, 5 runs (100 atoms): 927 to 1,175 s each on 16 vCPUs (AMD EPYC)."]}